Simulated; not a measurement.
{"material": "amorphous SiO₂/largely crystalline HfO₂ with an oxide layer of 75% Ta and 25% Sn", "family": "dipole layers between amorphous silica and largely crystalline hafnia", "design": {"dopant": "Ta", "codopant": "Sn", "share": 25}, "added_cations_1e14_per_cm2": {"Sn": 1.81, "Ta": 5.44}, "method": "Learned potentials made this structure. NEP89 quenched the two films, and PET-MAD relaxed them, and then, with every mass set to 25 u, melted the middle of the stack at 5000 K, held it at 3200 K for 4.5 ps, cooled it to 1400 K in 9 ps and then to 100 K, and relaxed it. r²SCAN at 500 eV (PAW, Γ point, dipole correction) then relaxed it for up to 12 steps, towards 0.12 eV/Å. Atoms tagged 0 stayed where the potentials put them, and those tagged 2 moved as one body. The undoped stacks' and crystalline oxides' values were calculated beforehand in the DFT code, with the same PAW files. A threshold shift is the vacuum step of a blank, which is the same stack with a layer of HfO₂, less this stack's.", "check_against_measurements": "This method missed its check: for six elements, differences between mean shifts were 0.32 V off, where 0.25 was allowed and predicting no change gives 0.44. That supports a large change's direction, and not its size. The other quantities are unchecked. No measured shift was compared for Sn.", "limits": "There is no silicon channel, gate metal or fixed charge, and the layer was put at the interface by hand. The potentials have no explicit long-range electrostatics. PET-MAD's energies favour large dipoles more than r²SCAN's do, so it probably exaggerates differences between layers. The slab's free faces can set its gap. The melt's height is fixed by an assumed volume for each oxide, which the added thickness mostly repeats.", "note": "This is one small glass. Its step scatters from glass to glass by 0.6 to 1.2 V, depending on the layer, so only the mean of many is a prediction. A state's shares are as the DFT code divides it among the atoms, and another division would give other shares.", "zero_of_the_shifts": "The blank only adds HfO₂ to HfO₂, which should shift nothing, yet its vacuum step lies 0.26 ± 0.05 V from that of the stack with no layer, for an unknown cause. So the zero of these shifts is unsure by about that much, and those from the blank were mostly more negative than the measured ones. This layer's mean shift is negative from the blank and positive from the stack with no layer, so the calculation doesn't show which way it moves a threshold.", "threshold_shift_of_all_cells_V": {"mean": -0.155, "standard_error": 0.073, "cells": 118, "mean_from_the_stack_with_no_layer": 0.145}, "r2SCAN": {"vacuum_step_hafnia_less_silica_eV": -3.581, "slab_gap_eV": 1.901, "highest_filled_state_shares": {"O": 0.95, "Si": 0.05, "Hf": 0.0, "Ta": 0.0, "Sn": 0.0}, "lowest_empty_state_shares": {"O": 0.5, "Si": 0.0, "Hf": 0.03, "Ta": 0.15, "Sn": 0.31}, "threshold_shift_V": 2.833, "largest_force_left_eV_per_angstrom": 0.103, "dopants": {"Sn": {"effective_coordination_number": 4.75, "oxygen_bond_angstrom": 2.016, "share_of_its_oxygens_on_Si": 0.0, "share_of_its_oxygens_on_Hf": 0.25}, "Ta": {"effective_coordination_number": 4.87, "oxygen_bond_angstrom": 1.932, "share_of_its_oxygens_on_Si": 0.11, "share_of_its_oxygens_on_Hf": 0.63}}, "Si_O_Si_bridges": 47, "oxygens_on_one_Si": 3, "O_O_bonds": 0}, "structure_from_the_learned_potentials": {"cell_angstrom": [10.5, 10.5, 30.0], "elements": "O Si Si O Si Si O O O O O O O O Si Si O Si O O Si O Si O O O O O O O O O Si Si Si Si O Si O O O O O O O O O Si Si Si O O Si O Si Si Si O O Si O Si O O O O O O O O Si O O O O Hf O Hf Hf O O Hf O O Hf O O O O O O O O O Hf O O O O Hf Hf O Hf Hf Hf O O Hf O Hf O O Hf Hf Hf O Hf O Hf Hf O Hf O O O O O O O O O O O O Hf O O Hf O O Hf Hf O O O Ta O O O O Ta Sn O O Ta O O O O O O O Sn O Ta O O O O Ta Ta", "tags": "001111010100100111101010100001111000001110011111100001000101111000001001212112212111211222221112121212211222212222211212111111122121111222211212111111111111111111111111111", "positions_angstrom": [[3.792, 8.636, 7.842], [7.759, 6.128, 6.109], [9.546, 1.272, 9.643], [5.799, 9.26, 12.413], [0.0, 8.777, 9.151], [2.31, 9.397, 11.11], [2.529, 9.743, 5.912], [4.208, 5.177, 10.075], [0.84, 8.974, 7.716], [9.649, 7.383, 9.174], [9.82, 1.981, 8.244], [0.315, 0.647, 6.224], [1.079, 8.657, 10.378], [5.934, 2.507, 5.818], [5.158, 8.145, 8.583], [6.23, 0.264, 11.923], [8.338, 3.391, 12.145], [3.222, 1.003, 9.237], [5.048, 1.326, 12.302], [5.305, 6.587, 8.2], [1.557, 1.613, 11.469], [7.894, 6.068, 7.72], [5.187, 5.171, 11.402], [7.062, 10.428, 5.772], [6.193, 3.01, 10.012], [6.581, 5.103, 5.66], [7.075, 1.338, 7.97], [5.059, 8.904, 5.535], [7.426, 7.683, 5.7], [5.201, 8.222, 10.158], [3.257, 8.416, 11.962], [6.3, 0.303, 10.315], [7.691, 3.691, 10.596], [0.003, 4.905, 6.247], [1.467, 10.311, 6.997], [2.9, 5.617, 6.042], [6.392, 8.9, 7.84], [5.436, 4.038, 6.126], [6.487, 2.865, 13.909], [5.057, 6.606, 12.219], [8.258, 2.051, 10.149], [0.161, 3.307, 6.094], [8.515, 2.015, 5.921], [6.745, 5.016, 11.147], [1.8, 0.115, 12.061], [0.156, 1.657, 10.748], [2.703, 2.046, 10.396], [7.903, 2.343, 13.252], [6.141, 1.562, 9.267], [7.073, 1.446, 6.352], [10.377, 5.223, 7.846], [4.625, 1.343, 8.55], [3.629, 8.592, 6.206], [8.751, 4.703, 9.761], [6.535, 8.962, 6.201], [9.963, 1.967, 6.624], [4.356, 5.309, 8.465], [1.523, 2.568, 12.802], [9.2, 5.596, 5.526], [5.074, 2.69, 13.16], [3.278, 10.086, 10.014], [4.838, 8.122, 11.719], [9.59, 10.126, 9.432], [1.372, 5.433, 5.574], [4.016, 4.548, 5.454], [2.956, 5.472, 7.667], [5.168, 4.098, 7.741], [2.117, 0.875, 8.071], [8.958, 2.274, 14.52], [3.246, 7.139, 5.634], [9.157, 5.873, 8.699], [7.567, 0.816, 12.701], [4.224, 7.444, 24.546], [0.773, 3.883, 20.773], [0.726, 10.259, 24.501], [5.909, 10.37, 20.339], [3.713, 8.884, 17.058], [0.726, 3.639, 23.011], [4.226, 8.89, 23.024], [7.673, 6.354, 20.453], [5.978, 5.054, 22.529], [2.55, 5.053, 20.415], [9.492, 9.038, 19.149], [9.321, 1.569, 18.008], [4.225, 3.638, 23.013], [7.62, 3.862, 20.836], [2.161, 0.889, 18.417], [5.978, 10.304, 22.539], [0.725, 5.004, 24.486], [7.723, 10.258, 24.5], [7.728, 5.005, 24.486], [2.476, 5.052, 22.53], [4.564, 3.39, 16.764], [9.619, 10.288, 15.807], [2.555, 10.354, 20.399], [7.723, 2.2, 24.542], [0.73, 6.587, 16.09], [7.723, 7.445, 24.544], [4.235, 4.023, 21.012], [5.974, 6.3, 24.116], [7.839, 7.782, 19.03], [4.223, 2.198, 24.544], [0.726, 8.892, 23.026], [0.711, 2.676, 18.985], [7.656, 2.683, 19.063], [2.476, 2.524, 22.728], [9.476, 7.778, 22.734], [7.725, 8.891, 23.024], [9.474, 10.304, 22.544], [5.892, 5.162, 20.419], [5.974, 7.777, 22.733], [2.475, 10.305, 22.541], [9.474, 6.299, 24.116], [9.474, 1.057, 24.125], [2.475, 6.3, 24.116], [0.704, 9.131, 20.905], [9.498, 5.257, 20.43], [0.725, 2.2, 24.54], [9.43, 0.003, 20.498], [5.975, 1.053, 24.122], [0.572, 1.142, 20.372], [5.602, 10.02, 16.914], [2.042, 6.305, 18.573], [4.306, 9.27, 20.958], [0.818, 6.45, 20.743], [7.769, 1.131, 20.39], [4.136, 1.132, 20.191], [9.474, 2.525, 22.73], [4.229, 10.256, 24.498], [6.1, 6.2, 18.326], [4.226, 5.004, 24.486], [2.565, 8.595, 19.36], [9.055, 7.681, 14.404], [9.419, 3.747, 19.122], [4.073, 7.304, 18.359], [9.476, 5.052, 22.528], [5.973, 2.525, 22.729], [7.724, 3.64, 23.011], [2.476, 7.778, 22.734], [4.197, 6.376, 20.162], [4.104, 2.108, 18.333], [2.475, 1.055, 24.123], [7.592, 9.097, 20.798], [0.725, 7.445, 24.545], [9.676, 6.617, 18.896], [1.894, 5.357, 16.737], [5.945, 8.671, 15.526], [1.564, 9.283, 15.209], [3.844, 5.896, 16.939], [4.024, 0.761, 16.714], [2.256, 10.136, 16.679], [10.269, 8.362, 15.858], [6.003, 1.05, 18.514], [6.522, 5.63, 15.545], [0.705, 7.853, 19.373], [2.2, 4.432, 15.042], [0.905, 8.902, 17.563], [0.875, 3.926, 17.307], [5.782, 3.693, 18.977], [2.66, 3.463, 19.051], [4.575, 4.017, 12.409], [3.97, 2.322, 14.316], [7.369, 7.392, 15.351], [7.427, 3.42, 17.08], [8.737, 1.312, 16.16], [7.048, 0.68, 16.099], [8.367, 7.912, 17.015], [5.953, 8.891, 18.673], [1.625, 1.405, 15.769], [5.94, 4.603, 17.024], [2.2, 2.658, 14.535]]}, "structure_after_r2SCAN": {"cell_angstrom": [10.5, 10.5, 30.0], "elements": "O Si Si O Si Si O O O O O O O O Si Si O Si O O Si O Si O O O O O O O O O Si Si Si Si O Si O O O O O O O O O Si Si Si O O Si O Si Si Si O O Si O Si O O O O O O O O Si O O O O Hf O Hf Hf O O Hf O O Hf O O O O O O O O O Hf O O O O Hf Hf O Hf Hf Hf O O Hf O Hf O O Hf Hf Hf O Hf O Hf Hf O Hf O O O O O O O O O O O O Hf O O Hf O O Hf Hf O O O Ta O O O O Ta Sn O O Ta O O O O O O O Sn O Ta O O O O Ta Ta", "tags": "001111010100100111101010100001111000001110011111100001000101111000001001212112212111211222221112121212211222212222211212111111122121111222211212111111111111111111111111111", "positions_angstrom": [[3.792, 8.636, 7.842], [7.759, 6.128, 6.109], [9.477, 1.232, 9.6], [5.662, 9.296, 12.445], [-0.043, 8.795, 9.121], [2.263, 9.447, 11.119], [2.529, 9.743, 5.912], [4.177, 5.229, 10.076], [0.84, 8.974, 7.716], [9.659, 7.375, 9.181], [9.82, 1.981, 8.244], [0.315, 0.647, 6.224], [0.998, 8.778, 10.391], [5.934, 2.507, 5.818], [5.158, 8.145, 8.583], [6.068, 0.301, 11.938], [8.237, 3.383, 12.191], [3.212, 1.021, 9.23], [4.852, 1.347, 12.283], [5.305, 6.587, 8.2], [1.509, 1.62, 11.42], [7.894, 6.068, 7.72], [5.12, 5.207, 11.411], [7.062, 10.428, 5.772], [6.176, 3.022, 10.006], [6.581, 5.103, 5.66], [7.075, 1.338, 7.97], [5.059, 8.904, 5.535], [7.426, 7.683, 5.7], [5.177, 8.226, 10.167], [3.171, 8.396, 11.939], [6.247, 0.34, 10.346], [7.653, 3.705, 10.603], [0.003, 4.905, 6.247], [1.467, 10.311, 6.997], [2.9, 5.617, 6.042], [6.392, 8.9, 7.84], [5.436, 4.038, 6.126], [6.206, 2.954, 13.86], [5.028, 6.643, 12.265], [8.249, 2.063, 10.176], [0.161, 3.307, 6.094], [8.515, 2.015, 5.921], [6.678, 5.005, 11.21], [1.84, 0.179, 12.114], [0.131, 1.481, 10.696], [2.66, 2.085, 10.371], [7.642, 2.409, 13.281], [6.128, 1.575, 9.255], [7.073, 1.446, 6.352], [10.377, 5.223, 7.846], [4.625, 1.343, 8.55], [3.629, 8.592, 6.206], [8.707, 4.733, 9.794], [6.535, 8.962, 6.201], [9.963, 1.967, 6.624], [4.356, 5.309, 8.465], [1.324, 2.644, 12.701], [9.2, 5.596, 5.526], [4.8, 2.731, 13.107], [3.264, 10.122, 10.045], [4.758, 8.138, 11.705], [9.47, 10.098, 9.336], [1.372, 5.433, 5.574], [4.016, 4.548, 5.454], [2.956, 5.472, 7.667], [5.168, 4.098, 7.741], [2.117, 0.875, 8.071], [8.529, 2.338, 14.676], [3.246, 7.139, 5.634], [9.157, 5.873, 8.699], [7.35, 0.862, 12.793], [3.24, 7.538, 24.479], [-0.194, 3.963, 20.718], [-0.257, 10.352, 24.434], [4.959, 10.447, 20.274], [2.804, 8.93, 16.998], [-0.258, 3.732, 22.944], [3.243, 8.984, 22.957], [6.709, 6.44, 20.39], [4.995, 5.147, 22.463], [1.573, 5.141, 20.341], [8.517, 9.12, 19.058], [8.4, 1.606, 18.055], [3.242, 3.731, 22.946], [6.622, 3.949, 20.773], [1.194, 0.907, 18.308], [4.994, 10.397, 22.473], [-0.258, 5.098, 24.419], [6.74, 10.351, 24.434], [6.744, 5.099, 24.419], [1.493, 5.146, 22.463], [3.592, 3.426, 16.697], [8.839, 10.31, 15.896], [1.587, 10.418, 20.319], [6.74, 2.294, 24.475], [-0.16, 6.547, 15.981], [6.74, 7.538, 24.478], [3.25, 4.11, 20.95], [4.991, 6.394, 24.049], [6.876, 7.838, 18.931], [3.24, 2.292, 24.477], [-0.258, 8.986, 22.96], [-0.272, 2.755, 18.945], [6.654, 2.768, 19.02], [1.493, 2.617, 22.662], [8.492, 7.871, 22.668], [6.742, 8.985, 22.958], [8.491, 10.398, 22.478], [4.906, 5.254, 20.358], [4.991, 7.871, 22.666], [1.492, 10.398, 22.475], [8.491, 6.392, 24.049], [8.49, 1.15, 24.058], [1.492, 6.393, 24.049], [-0.285, 9.207, 20.827], [8.526, 5.35, 20.366], [-0.258, 2.294, 24.474], [8.46, 0.086, 20.409], [4.992, 1.146, 24.056], [-0.368, 1.208, 20.319], [4.75, 10.098, 16.834], [1.069, 6.354, 18.494], [3.349, 9.351, 20.894], [-0.151, 6.522, 20.673], [6.804, 1.219, 20.365], [3.162, 1.194, 20.116], [8.491, 2.619, 22.664], [3.246, 10.35, 24.431], [5.14, 6.294, 18.309], [3.243, 5.097, 24.42], [1.6, 8.649, 19.32], [8.158, 7.749, 14.321], [8.448, 3.822, 19.089], [3.107, 7.381, 18.304], [8.493, 5.146, 22.462], [4.99, 2.618, 22.663], [6.741, 3.733, 22.945], [1.493, 7.872, 22.667], [3.214, 6.463, 20.12], [3.161, 2.179, 18.275], [1.492, 1.148, 24.057], [6.638, 9.181, 20.739], [-0.258, 7.538, 24.478], [8.706, 6.684, 18.819], [0.967, 5.318, 16.68], [5.023, 8.735, 15.461], [0.665, 9.245, 15.165], [2.938, 5.894, 16.968], [3.166, 0.793, 16.689], [1.373, 10.183, 16.582], [9.384, 8.345, 15.776], [5.086, 1.162, 18.476], [5.543, 5.728, 15.519], [-0.275, 7.934, 19.281], [1.508, 4.429, 15.04], [-0.027, 8.869, 17.491], [-0.109, 3.909, 17.208], [4.762, 3.776, 18.936], [1.687, 3.537, 18.972], [4.38, 4.077, 12.357], [3.652, 2.427, 14.246], [6.438, 7.455, 15.18], [6.448, 3.565, 17.088], [7.956, 1.34, 16.179], [6.247, 0.731, 16.072], [7.394, 7.926, 16.908], [5.03, 8.993, 18.608], [1.036, 1.388, 15.526], [4.934, 4.715, 16.981], [1.85, 2.697, 14.468]]}, "run_times": ["melt and quench of 2 cells with the learned potential PET-MAD, 64 runs (171 atoms): 2,475 to 5,397 s each on 4 vCPUs (AMD EPYC, Intel Xeon).", "r²SCAN relaxation, 128 runs (171 atoms): 139 to 2,448 s each on 16 vCPUs (AMD EPYC, Intel Xeon).", "HSE06 single point, 4 runs (171 atoms): 484 to 1,053 s each on 16 vCPUs (AMD EPYC, Intel Xeon)."]}